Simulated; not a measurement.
{"formula": "Tb2Rh3Sn5", "space_group": "Cmc2_1", "property": "Bader charges", "method": {"name": "r²SCAN, with Bader's analysis of the density", "program": "our DFT code", "known_error": "In our tests on ten compounds of lanthanides with 4f in the core, our DFT code's charge on the lanthanide was 0.03 to 0.08 e higher than VASP's, and no other element's differed by more."}, "notes": ["Sites are numbered by element in the order of the structure's list, and are given only where an element's atoms differ by 0.05 e or more.", "A Bader charge is not an oxidation state: in a salt it's usually smaller, and in an alloy it also counts how the atoms share the space.", "Our own script averages the atoms' charges, and gives any maximum of the density on a bond between two like atoms of a non-metal or metalloid to those atoms.", "Electrons between the atoms, as in an electride, count as an atom's unless the density has a maximum there.", "The values leave out spin–orbit coupling.", "The remaining notes are on the crystal's structure and ground state.", "Tb is calculated as trivalent, with its 4f electrons held in the core, so their moment and levels are left out. Its PAW file is pslibrary's, regenerated with an added f projector that was set by agreement with VASP.", "The ground state's values with spin–orbit coupling are our DFT code's without it, plus the changes that VASP finds in r²SCAN, since our DFT code can't add it with our PAW files that hold 4f electrons in the core."], "structure": {"cell": {"a": 4.414, "b": 26.386, "c": 7.22}, "sites": [["Tb", "4a", 0, 0.0246, 0], ["Tb", "4a", 0, 0.3282, 0.0212], ["Rh", "4a", 0, 0.1064, 0.7457], ["Rh", "4a", 0, 0.2776, 0.529], ["Rh", "4a", 0, 0.4494, 0.7778], ["Sn", "4a", 0, 0.0962, 0.3754], ["Sn", "4a", 0, 0.2053, 0.8145], ["Sn", "4a", 0, 0.2101, 0.2417], ["Sn", "4a", 0, 0.3799, 0.4931], ["Sn", "4a", 0, 0.4525, 0.1615]], "relaxed_in": "r²SCAN", "starting_structure": "a calculated one from the Materials Project"}, "values": {"mean_charges_e": {"Tb": 1.55, "Rh": -1.17, "Sn": 0.08}, "charges_of_unlike_sites_e": {"Rh1": -1.22, "Rh2": -1.07, "Rh3": -1.24, "Sn1": -0.01, "Sn2": 0.19, "Sn3": 0.0, "Sn4": 0.28, "Sn5": -0.04}, "mean_basin_volumes_Å3": {"Tb": 17.4, "Rh": 21.8, "Sn": 22.0}}, "ground_state": {"method": "r²SCAN", "program": "our DFT code", "energy_above_hull_meV_per_atom": 0, "magnetic_order_without_4f_moments": "none"}, "run_times": {"this_property": ["Our DFT code, r²SCAN single point with Bader charges (20 atoms, 288 k-points): 67 s on 16 vCPUs (AMD EPYC)."]}}